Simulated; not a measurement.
{"formula": "Mg2SiO4", "space_group": "Pnma", "property": "point defect", "of": {"defect": "Pr on Mg's site", "site": ["Mg", "4c", 0.2232, 0.25, 0.4913]}, "method": {"name": "HSE06 supercell at one k-point, with the atoms held where r²SCAN left them after a search in PBEsol, and corrected for its size, with the 4f electrons of Pr held in the core, as many as Pr³⁺ has", "program": "VASP 6.6.1, with our DFT code for the band gap and the permittivities, and pydefect 0.10.1 for the correction", "known_error": "This sort of defect wasn't checked systematically, but donors' levels deeper than 0.1 eV were 0.3 eV from measured ones on average, and anion vacancies' 0.5 eV; any level at which the 4f shell of Pr gains or loses an electron is missing, and so is any charge that needs one."}, "notes": ["Charges from +1 to −1 were calculated, in a supercell of 112 atoms whose images lie 11.2 Å apart. There, at one mean-value k-point, away from Γ, VASP relaxed eleven defect structures with PBEsol, and then, with r²SCAN, the best at each charge that the defect held. A relaxation stops, often at its first step in the second functional, once it is predicted to gain under 4 meV more in the first or 8 meV in the second, and that gain is counted. One that runs out of steps may have up to 50 meV left. The size correction (after Kumagai and Oba) uses a static permittivity of 6.7 to 7.2 by axis. Of two sites it is on the one that is lowest at a charge of +1, by 1.06 eV in PBEsol. Its other charges were started only there, and on another site its levels may differ.", "Only the nearest neighbours are listed, so longer bonds may be left out.", "The remaining notes are on the crystal's structure and ground state.", "The gap in r²SCAN is typically 20 to 30% too narrow, by our tests."], "caution": "Some of these results are doubtful; see the notes after them.", "values": {"host_band_gap_eV": 6.7, "stable_charges": [1, 0], "further_charges_may_be_stable": true, "transition_levels": [{"charges": "+1/0", "above_valence_band_eV": null, "below_conduction_band_eV": null}]}, "structure": {"cell": {"a": 10.184, "b": 5.974, "c": 4.752}, "sites": [["Mg", "4a", 0, 0, 0], ["Mg", "4c", 0.2232, 0.25, 0.4913], ["Si", "4c", 0.4062, 0.25, 0.9259], ["O", "4c", 0.0535, 0.25, 0.7221], ["O", "4c", 0.4085, 0.25, 0.2659], ["O", "8d", 0.163, 0.5326, 0.2764]], "relaxed_in": "r²SCAN", "starting_structure": "a measured one from the Crystallography Open Database"}, "ground_state": {"method": "r²SCAN", "program": "our DFT code", "energy_above_hull_meV_per_atom": 0, "magnetic_order": "none"}, "notes_on_the_results": {"notes": ["VASP then ran HSE06 on two of the defect's structures and on the perfect cell, with the atoms held. Those are the states that were stable in r²SCAN or might become so, and the hybrid hasn't tested any other charge. The valence-band top is the perfect cell's highest level, moved by r²SCAN's step from its k-point to the true top, and the gap of 6.7 eV is HSE06's by our DFT code.", "As the Fermi level rises through the gap, the defect's charge goes from +1 to 0. (+1/0) isn't settled: at a charge of 0, the study in r²SCAN, with self-interaction taken out, traps its electron, and the hybrid binds it less than that study does, and by under 0.6 eV if at all, on a structure from that study. It isn't known whether the defect can turn negative.", "Counting from the valence-band top, the study from r²SCAN's energies, in the same gap, has (+1/0) at 5.33 eV. That study's energy at a charge of 0 isn't plain r²SCAN's, whose self-interaction tends to spread a carrier. The trapped electron's energy is taken from its orbital, as calculated in the same structure without that carrier. Not all of that study's levels are settled.", "At a charge of +1, it has 6 O at 2.25 to 2.43 Å, where Mg had 6 O at 2.05 to 2.21 Å.", "With self-interaction taken out, the study in r²SCAN traps an electron 1.36 eV from the conduction-band bottom, at a charge of 0. Methods can differ by half an eV or more on such a carrier, even on one structure.", "The 4f electrons of Pr are held in the core, so any band edge, level or trapping that they would bring is left out. At a charge of −1 the extra electrons spread widely from each of the search's usual starting structures that settled in PBEsol, whose conduction band lies too low. So four distorted starting structures were relaxed again at a k-point where that band lies 0.96 eV higher. The lowest structure that kept those electrons localised was relaxed in r²SCAN at the usual k-point, and kept them there too.", "These further numbers aren't settled. A state at a charge of 0 isn't counted, since a carrier is bound less than in r²SCAN with its self-interaction taken out. If it is counted, then by HSE06's own states, at +1 and 0, (+1/0) lies 0.59 eV below the conduction-band bottom.", "No starting structure put a second electron into the first one's distortion, so a state with two may lie lower than any here, which would deepen its level or add one.", "HSE06 often makes so wide a gap too narrow, by a few tenths of an eV or, in the widest, by over 2 eV, so levels may lie further from one edge or both than is given, and one just inside the true gap may be missed.", "The remaining notes are on the crystal's structure and ground state.", "Only estimates put some other structures of this formula higher, so one may still be lower. They rest partly on a stored DFT result in ABINIT's r²SCAN, shifted by a fit to the scale of our DFT code's r²SCAN, and partly on structures that a learned potential relaxed, and DFT didn't."]}, "run_times": {"this_property": ["Our DFT code, r²SCAN single point (28 atoms, 36 k-points): 11 s on 4 vCPUs (AMD EPYC).", "Our DFT code, HSE06 single point (28 atoms, 16 k-points): 35 s on 16 vCPUs (AMD EPYC).", "Our DFT code, r²SCAN single point with band energies (28 atoms, 90 k-points, bands at 4 k-points): 19 s on 4 vCPUs (AMD EPYC).", "Our DFT code, r²SCAN DFPT Γ-point phonons, permittivity and Born charges with their ground state (28 atoms, 36 k-points, further k-points of its own for the field's response): 73 s on 16 vCPUs (Intel Xeon).", "pydefect, finite-size charge corrections, 18 runs: 2 to 3 s each on 4 vCPUs (AMD EPYC), summing to 46 s.", "Its runs, timed or not, include those on the perfect crystal, and the semilocal search for the defect's structures."]}}